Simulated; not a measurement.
{"formula": "NiPdAs6", "space_group": "C2/m", "property": "electric field gradients and quadrupole couplings", "method": {"name": "r²SCAN", "program": "our DFT code", "known_error": "In our tests on 74 crystals, 83 quadrupole couplings of various elements lay typically 10% from the measured ones, and within 25% four times in five, though small ones can be far off."}, "notes": ["The gradients are for atoms at rest. Vzz is the tensor's principal value of largest size. A coupling is the size of eQVzz/h, for the isotope's tabulated quadrupole moment Q (Stone, IAEA, INDC(NDS)-0833, 2021). A site's number counts its element's sites in the structure's order.", "The gradient at Ni is less sure than the known error says. In our repeats of gradients over 0.3 × 10²¹ V/m² that passed our other checks, our DFT code's and VASP's sizes differed by over a quarter at 17 of 48 sites of Ni and 12 of 44 of Ir, against 4% of all others."], "caution": "Some of these results are doubtful; see the notes after them.", "structure": {"cell": {"a": 12.003, "b": 8.509, "c": 8.515, "beta": 134.76}, "sites": [["Ni", "4e", 0.25, 0.25, 0], ["Pd", "4f", 0.25, 0.25, 0.5], ["As", "4i", 0.142, 0, 0.2847], ["As", "4i", 0.1517, 0, 0.9975], ["As", "8j", 0.0093, 0.3514, 0.6564], ["As", "8j", 0.1484, 0.353, 0.1405]], "relaxed_in": "r²SCAN", "starting_structure": "a calculated one from the Alexandria database"}, "values": {"sites": {"Ni": {"Vzz_1e21_V_per_m2": -1.21, "asymmetry": 0.69, "isotope": "61Ni", "quadrupole_coupling_size_MHz": 4.74, "highest_NQR_line_MHz": 2.55}, "Pd": {"Vzz_1e21_V_per_m2": null}, "As1": {"Vzz_1e21_V_per_m2": 8.57, "asymmetry": 0.81, "Vzz_axis": "along a", "isotope": "75As", "quadrupole_coupling_size_MHz": 64.4, "highest_NQR_line_MHz": 35.6}, "As2": {"Vzz_1e21_V_per_m2": -9.34, "asymmetry": 0.69, "Vzz_axis": "along b", "isotope": "75As", "quadrupole_coupling_size_MHz": 70.2, "highest_NQR_line_MHz": 37.8}, "As3": {"Vzz_1e21_V_per_m2": 8.25, "asymmetry": 1.0, "isotope": "75As", "quadrupole_coupling_size_MHz": 62.0, "highest_NQR_line_MHz": 35.8}, "As4": {"Vzz_1e21_V_per_m2": -8.38, "asymmetry": 0.98, "isotope": "75As", "quadrupole_coupling_size_MHz": 63.0, "highest_NQR_line_MHz": 36.1}}}, "ground_state": {"method": "r²SCAN", "program": "our DFT code", "energy_above_hull_meV_per_atom": 39, "magnetic_order": "none"}, "notes_on_the_results": {"notes": ["In 10²¹ V/m², Vzz comes out as −0.68 (asymmetry 0.96) at Pd. That isn't given as a value, since it's what is left of large parts that cancel, on which our codes have disagreed.", "By Löwdin's projections, As1's p orbital along the axis of Vzz holds 1.00 electrons, and the two across it 1.16 each on average; As2's p orbital along the axis of Vzz holds 1.25 electrons, and the two across it 1.05 each on average; As4's p orbital along the axis of Vzz holds 1.23 electrons, and the two across it 1.05 each on average. These counts move charge from anions to cations, so they compare only between sites with like neighbours, and to about 0.03 electron. In our tests an imbalance of under 0.2 electron followed the gradient poorly.", "At Ni, a coarser mesh of k-points may change the gradient by up to a quarter, or by 0.04 × 10²¹ V/m² where it is small.", "Where the asymmetry is near 1, Vzz's sign and axis say little."]}, "run_times": {"this_property": ["Our DFT code, r²SCAN single point with electric field gradients, 2 runs (16 atoms): 24 s (256 k-points) and 65 s (9×9×9 k-mesh) on 16 vCPUs (Intel Xeon).", "Our DFT code, r²SCAN single point (16 atoms, 256 k-points): 28 s on 16 vCPUs (Intel Xeon).", "Together these used 31 vCPU-minutes."]}}